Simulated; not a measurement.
{"title": "On fluorinated wurtzite ZnO(10-10), with 11.9 F per nm², one Zn atom takes 1 py", "sort": "ligand addition", "process": "A model of a step in thermal atomic layer etching. Materials and reagents are varied systematically, so this pair needn't be a known or workable etch.", "surface": "fluorinated wurtzite ZnO(10-10), with 11.9 F per nm². The reacting atom is one of the top Zn atoms, chosen for its bonds to F. It starts with 4 F and 1 O as neighbours, of which no F is terminal.", "notation": "Each energy is that of its equation's right side less the left, so it's negative where energy is released. What isn't in square brackets is a gas. py is pyridine.", "series": [{"series": "On fluorides and fluorinated surfaces, a metal atom takes 1 py", "what_changes": "the surface", "here": "fluorinated wurtzite ZnO(10-10), with 11.9 F per nm²"}, {"series": "On fluorinated wurtzite ZnO(10-10), with 11.9 F per nm², one Zn atom takes 1 of a neutral base", "what_changes": "the ligand", "here": "py"}, {"series": "On fluorinated wurtzite ZnO(10-10), with 11.9 F per nm², one Zn atom takes one py after another", "what_changes": "their number", "here": 1}], "method": {"slab": "The slab was cut from the bulk crystal, with 4 bilayers, of which the lowest 2 are held. Some of the top layer's O were each exchanged for two F, at places that were sought with the learned potential PET-MAD and ranked in r²SCAN+rVV10. That layer is an oxyfluoride, with about a quarter of the F below the surface. Its back has the same ending, which is held too. For this record DFT relaxed all but the 72 held atoms of the slab's 144 (Zn₆₄O₄₈F₃₂), in a periodic cell of 12.23 by 12.23 Å at 116° (1.34 nm²) that is 32.5 Å high.", "dft": "Plane-wave PAW DFT in our DFT code, with a cutoff of 570 eV (around which the plane waves fade out), the Γ point alone, Gaussian smearing of 0.02 eV and a dipole correction. Each gas is one molecule in a box, at the same cutoff. Structures were converged on r²SCAN+rVV10's own forces, to 0.03 eV/Å unless a doubt says otherwise, by our optimiser, in which a learned potential only chooses the next point. Each energy is then a single point with a search for lower electronic states, magnetic ones included. The values in HSE06-D3(BJ), rev-vdW-DF2, RPBE and ωB97M-V are such single points on r²SCAN+rVV10's structures, and not those methods' own minima or saddles. RPBE has no dispersion term, so can put a state that dispersion binds, as it does a large adsorbed molecule, far too high.", "search": "Each changed surface was searched with the potential PET-MAD-S 1.6, learned from r²SCAN without spin, with D3(BJ) added, in 144 to 624 relaxations from random starts, short hot dynamics, ligands placed anew and hops of anions. Only forms in which every ligand is whole and bonded to the reacting atom, and no other metal atom has moved by over 1.6 Å, were counted. Those counts include a deeper search, from new starts and with more moves of anions, for the surface without its Zn atom and 2 F. The vacancy was also searched without the limit on moves, which gained 0.1 eV at most. More starts were then made from these states' forms and their relatives' (with other ligands, or more or fewer, on this slab or a like one), and most were first relaxed and ranked with a second learned potential. Such a start led DFT to the given form of [the surface with 1 py on its Zn atom]. This record's counts and times leave out that ranking, and the starts that weren't kept. Molecules' shapes and spins were searched with the learned potential OrbMol-v2. DFT relaxed the lowest one or few of each, and its own lowest is given. A lower form may exist."}, "known_errors": ["This sort of step hasn't been checked against measurements on surfaces.", "A search with twice the effort and another seed led DFT to a form of one of the changed surfaces over 0.1 eV lower in 11 of 46 repeated cases (by up to 1.33 eV). Those repeats were made without any deeper search. On halides, slabs with 1.5 to 2.1 times the atoms changed 12 cases' energies by 0.076 eV on average (2.1% of their mean size), and by at most 0.22. VASP, on the same structures and where it found the same total moments, changed 26 cases' energies by 0.035 eV on average (1.3% of their mean size), and by at most 0.18. A finer k-mesh changed 24 cases' energies by 0.007 eV on average (0.2% of their mean size), and by at most 0.08.", "With two or more ligands on the atom, one search alone can miss a far lower form. ", "Molecules and crystals passed our check of the changes between like cases, against measured or tabulated enthalpies, which include the vibrations that these energies lack. r²SCAN+rVV10's mean errors, with their shares of the enthalpies' mean size, were 0.17 eV (5%) for 19 sublimations of halides, 0.10 eV (9%) for 13 gaseous dimers and adducts, 0.31 eV (33%) for 9 gas reactions that each exchange two to four F for Cl (half of it from InF₃ alone) and 0.33 eV (35%) for 4 reactions that form gaseous acetylacetonates. In the first two groups its values mostly lie above the enthalpies. On r²SCAN+rVV10's structures the four shares were 4, 8, 50 and 52% in HSE06-D3(BJ); 11, 10, 39 and 46% in rev-vdW-DF2; 43, 42, 41 and 53% in RPBE; 4, 5, 35 and 24% in ωB97M-V.", "Energies are electronic ones, extrapolated to no smearing, with no zero-point, thermal or entropy terms and no spin–orbit coupling. They hold for this slab and coverage, and the slab's size wasn't varied for this case.", "These are differences between minima. No barrier was calculated, nor any decomposition of the ligands, and each gas is the one written molecule, though some would condense or form larger ones."], "values": [{"quantity": "energy to take up the last ligand", "definition": "[the starting surface] + pyridine → [the surface with 1 py on its Zn atom]", "eV": {"r²SCAN+rVV10": -1.85, "HSE06-D3(BJ)": -1.53, "rev-vdW-DF2": -1.43, "RPBE": -0.26, "ωB97M-V": -1.79}, "agreement": "The 4 methods with dispersion agree on the sign, and span 0.42 eV, or 23% of r²SCAN+rVV10's value. RPBE, without dispersion, has the same sign as r²SCAN+rVV10."}, {"quantity": "energy for the atom to leave with its ligands", "definition": "[the surface with 1 py on its Zn atom] → [the surface without its Zn atom and 2 F] + ZnF₂(py)", "eV": {"r²SCAN+rVV10": 3.41, "HSE06-D3(BJ)": 3.0, "rev-vdW-DF2": 2.61, "RPBE": 0.91, "ωB97M-V": 3.32}, "agreement": "The 4 methods with dispersion agree on the sign, and span 0.80 eV, or 23% of r²SCAN+rVV10's value. RPBE, without dispersion, has the same sign as r²SCAN+rVV10."}, {"quantity": "energy for the atom to leave as its plain halide", "definition": "[the starting surface] → [the surface without its Zn atom and 2 F] + ZnF₂", "eV": {"r²SCAN+rVV10": 2.76, "HSE06-D3(BJ)": 2.6, "rev-vdW-DF2": 2.21, "RPBE": 1.41, "ωB97M-V": 2.68}, "agreement": "The 4 methods with dispersion agree on the sign, and span 0.55 eV, or 20% of r²SCAN+rVV10's value. RPBE, without dispersion, has the same sign as r²SCAN+rVV10."}, {"quantity": "energy of the whole removal from this site", "definition": "[the starting surface] + pyridine → [the surface without its Zn atom and 2 F] + ZnF₂(py)", "eV": {"r²SCAN+rVV10": 1.57, "HSE06-D3(BJ)": 1.46, "rev-vdW-DF2": 1.18, "RPBE": 0.64, "ωB97M-V": 1.53}, "agreement": "The 4 methods with dispersion agree on the sign, and span 0.39 eV, or 25% of r²SCAN+rVV10's value. RPBE, without dispersion, has the same sign as r²SCAN+rVV10."}], "notes": ["With 1 py, 1 of the surface's own O has changed site. That state's energy includes this, on which the methods can differ much.", "With 1 py, the Zn atom has moved 4.6 Å from its site, and is already partly removed.", "Around the vacancy, 1 of the surface's own O has changed site. That state's energy includes this, on which the methods can differ much."], "states": {"about": "All of these are r²SCAN+rVV10's, unless a key names another method. An atom's number is its place in the cell, and a bonded neighbour is any atom within about 1.3 times the sum of the covalent radii. A slab's gap and edges are those of the whole thin slab at its k-points, surface states and underside included, so they aren't the material's own. Where a molecule has no bound empty level, its LUMO is a state of its box. The dipole is the whole cell's, and is positive where its positive end is on top. Numbers differ from state to state. Positions are those of the reacting atom, its ligands and their bonded neighbours, or of the atoms around a vacancy, with the vacuum along +z.", "each": [{"state": "the starting surface", "formula": "Zn₆₄O₄₈F₃₂", "bonded_neighbours_Å": {"Zn131": "F139 1.92, F144 1.94, F122 2.08, F107 2.23, O117 2.01"}, "bonds_that_tie_it_to_the_surface_Å": {"Zn131": [1.92, 1.94, 2.01, 2.08, 2.23]}, "bader_charges_e": {"Zn131": 1.46}, "gap_eV": {"r²SCAN+rVV10": 1.79, "HSE06-D3(BJ)": 3.08}, "band_edges_from_the_vacuum_eV": {"r²SCAN+rVV10": {"highest_filled": -7.93, "lowest_empty": -6.14}, "HSE06-D3(BJ)": {"highest_filled": -8.88, "lowest_empty": -5.8}}, "dipole_e_Å": -0.04, "positions_Å": "F107 -1.09 4.79 15.83; O117 0.61 7.13 16.27; F122 1.87 4.48 16.88; Zn131 0.19 5.58 17.47; F139 -0.90 4.21 18.26; F144 0.99 6.71 18.82"}, {"state": "the surface with 1 py on its Zn atom", "formula": "Zn₆₄C₅H₅NO₄₈F₃₂", "other_starts_relaxed_by_dft_lie_higher_by_eV": [0.48, 0.5, 0.52, 0.55], "bonded_neighbours_Å": {"Zn131": "F144 1.94, F138 2.02, N145 1.94, O126 1.95"}, "bonds_that_tie_it_to_the_surface_Å": {"Zn131": [1.94, 1.95, 2.02]}, "ligands'_bonds_to_metal_atoms_Å": ["py: N145–Zn131 1.94"], "rise_from_its_starting_place_Å": 1.31, "bader_charges_e": {"Zn131": 1.36, "N145": -1.34, "sum over the ligands": 0.21}, "gap_eV": {"r²SCAN+rVV10": 1.83, "HSE06-D3(BJ)": 3.12}, "band_edges_from_the_vacuum_eV": {"r²SCAN+rVV10": {"highest_filled": -6.03, "lowest_empty": -4.19}, "HSE06-D3(BJ)": {"highest_filled": -6.92, "lowest_empty": -3.8}}, "dipole_e_Å": 1.42, "positions_Å": "O126 -0.71 10.15 17.08; Zn131 0.23 10.00 18.78; F138 2.25 10.02 18.72; F144 0.49 8.11 18.44; N145 -0.13 11.24 20.22; C146 0.79 12.20 20.45; C147 0.52 13.29 21.26; C148 -0.73 13.38 21.86; C149 -1.67 12.38 21.64; C150 -1.34 11.33 20.80; H151 1.74 12.09 19.94; H152 1.26 14.05 21.38; H153 -0.97 14.23 22.49; H154 -2.65 12.42 22.08; H155 -2.05 10.55 20.55"}, {"state": "pyridine", "formula": "C₅H₅N", "bader_charges_e": {"N1": -1.24}}, {"state": "the surface without its Zn atom and 2 F", "formula": "Zn₆₃O₄₈F₃₀", "other_starts_relaxed_by_dft_lie_higher_by_eV": [0.12, 0.54, 0.57], "bonded_neighbours_Å": {"F141": "Zn113 2.04, Zn101 2.05, Zn132 2.16", "F122": "Zn110 1.92, Zn115 1.98", "Zn113": "O126 1.84, O97 1.94, F124 1.99, F141 2.04", "Zn112": "O127 1.84, O95 1.94, F124 1.99, F106 2.04", "Zn101": "O99 1.93, O79 1.94, O76 1.96, F141 2.05", "Zn135": "O128 1.86, O120 1.96, F139 1.93, F106 2.23", "Zn91": "O78 1.94, O96 1.94, O76 1.95, F106 2.04", "O117": "Zn90 1.93, Zn109 1.94, Zn132 1.97, Zn130 2.05"}, "gap_eV": {"r²SCAN+rVV10": 1.8, "HSE06-D3(BJ)": 3.09}, "dipole_e_Å": 0.03, "positions_Å": "Zn91 -0.54 4.08 14.19; Zn101 1.22 6.85 14.25; Zn112 -2.98 5.39 16.13; Zn113 -1.09 8.41 16.19; O117 2.30 10.07 16.04; F122 2.46 4.15 17.10; Zn135 -1.55 2.36 17.23; F141 0.70 7.43 16.14"}, {"state": "ZnF₂(py)", "formula": "ZnC₅H₅NF₂", "bonded_neighbours_Å": {"Zn1": "F3 1.77, F2 1.77, N4 2.06"}, "bader_charges_e": {"Zn1": 1.35, "F2": -0.74, "F3": -0.74, "N4": -1.33}, "homo_lumo_gap_eV": {"r²SCAN+rVV10": 4.13, "HSE06-D3(BJ)": 5.61}, "positions_Å": "Zn1 7.06 6.56 7.95; F2 7.49 6.04 6.31; F3 6.12 6.48 9.45; N4 8.39 8.09 8.32; C5 9.27 8.45 7.38; C6 10.18 9.48 7.58; C7 10.16 10.15 8.80; C8 9.24 9.78 9.77; C9 8.36 8.74 9.49; H10 9.23 7.88 6.46; H11 10.88 9.74 6.81; H12 10.86 10.96 8.99; H13 9.19 10.28 10.72; H14 7.62 8.39 10.19"}, {"state": "ZnF₂", "formula": "ZnF₂", "bonded_neighbours_Å": {"Zn1": "F3 1.71, F2 1.71"}, "bader_charges_e": {"Zn1": 1.36, "F3": -0.68}}]}, "run_times": ["r²SCAN+rVV10 relaxation in our DFT code, with the learned potential PET-MAD choosing the steps, 13 runs (141 to 155 atoms): 41 to 184 s each on 16 vCPUs (AMD EPYC, AMD EPYC 9755, Intel Xeon, Intel Xeon 6975P-C).", "r²SCAN+rVV10 single point in our DFT code, with a search for lower electronic states, 13 runs (141 to 155 atoms): 67 to 326 s each on 16 vCPUs (AMD EPYC, AMD EPYC 9755, Intel Xeon, Intel Xeon 6975P-C).", "search for low forms with the learned potential PET-MAD and D3(BJ), 6 runs (141 to 155 atoms): 1,475 to 4,819 s each on 16 vCPUs (AMD EPYC).", "search for low forms with the learned potential PET-MAD and D3(BJ) (144 atoms): 1,918 s on 32 vCPUs (AMD EPYC).", "rev-vdW-DF2 single point in our DFT code, with a search for lower electronic states, 4 runs (141 to 155 atoms): 48 to 157 s each on 16 vCPUs (AMD EPYC, AMD EPYC 9755, Intel Xeon 6975P-C).", "RPBE single point in our DFT code, with a search for lower electronic states, 4 runs (141 to 155 atoms): 33 to 124 s each on 16 vCPUs (AMD EPYC, AMD EPYC 9755, AMD EPYC 9R45).", "HSE06-D3(BJ) single point in our DFT code, with a search for lower electronic states (144 atoms): 15 s on one H200.", "ωB97M-V single point in our DFT code, with a search for lower electronic states (144 atoms): 29 s on one H200.", "HSE06-D3(BJ) single point in our DFT code, with a search for lower electronic states (155 atoms): 21 s on one H100.", "ωB97M-V single point in our DFT code, with a search for lower electronic states (155 atoms): 37 s on one H100.", "search for a molecule's low forms with the learned potential OrbMol-v2, 3 runs (3 to 14 atoms): 10 to 45 s each on 8 vCPUs (AMD EPYC, Intel Xeon).", "r²SCAN+rVV10 relaxation of a molecule in our DFT code, with the learned potential OrbMol-v2 choosing the steps, 3 runs (3 to 14 atoms): 16 to 208 s each on 16 vCPUs (AMD EPYC).", "r²SCAN+rVV10 single point of a molecule in our DFT code, with a search for lower electronic states, 3 runs (3 to 14 atoms): 30 to 150 s each on 8 vCPUs (AMD EPYC).", "rev-vdW-DF2 single point of a molecule in our DFT code, with a search for lower electronic states, 3 runs (3 to 14 atoms): 16 to 62 s each on 8 vCPUs (AMD EPYC).", "RPBE single point of a molecule in our DFT code, with a search for lower electronic states, 3 runs (3 to 14 atoms): 10 to 36 s each on 8 vCPUs (AMD EPYC).", "HSE06-D3(BJ) single point of a molecule in our DFT code, with a search for lower electronic states, 2 runs (3 to 11 atoms): 22 to 37 s each on 8 vCPUs (AMD EPYC).", "ωB97M-V single point of a molecule in our DFT code, with a search for lower electronic states, 2 runs (3 to 11 atoms): 60 to 92 s each on 8 vCPUs (AMD EPYC).", "HSE06-D3(BJ) single point in our DFT code, with a search for lower electronic states, 2 runs (141 atoms): 345 to 509 s each on 16 vCPUs (AMD EPYC, Intel Xeon).", "ωB97M-V single point in our DFT code, with a search for lower electronic states, 2 runs (141 atoms): 937 to 1,202 s each on 16 vCPUs (AMD EPYC).", "HSE06-D3(BJ) single point of a molecule in our DFT code, with a search for lower electronic states (14 atoms): 10 s on one H200.", "ωB97M-V single point of a molecule in our DFT code, with a search for lower electronic states (14 atoms): 16 s on one H200."]}